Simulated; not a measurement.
{"series": "on α-cristobalite SiO₂(101) with 4.9 single silanols per nm²: first Pd(acac)₂ binds at O–H and loses acac as Hacac; and in this step HY replaces the grafted group's acac with Y, releasing Hacac", "what_changes": "the molecule HY", "about": "These values are gathered from the members' own records, and the series may have further members that aren't given here. A pair of members is compared in the methods that have both. The methods disagree on it if two put it in opposite orders, each by more than any stated margin, and it's otherwise too close to tell if one is within that margin. Signs are counted likewise. A percentage is null where the mean size is within the margin. Agreement between methods doesn't show that they're right.", "quantities": [{"quantity": "the barrier from the lowest earlier minimum on the surface to the saddle, in eV", "methods_and_checks": [{"for": ["HCOOH", "H₂O", "N₂H₄"], "about": "Plane-wave PAW DFT on slabs in VASP 6.6.1, with no zero-point terms. A learned potential proposed the structures, r²SCAN+rVV10 converged them, and any other method is a single point on those. This sort of step missed our check against measurements. Against 4 measured apparent activation energies, of silanes with silica's OH and of water with Al–CH₃, with zero-point terms added, r²SCAN+rVV10 was off by 0.27 eV on average (31% of their mean size), and too low in 2. On the same structures the error was 0.26 eV (30%) in HSE06-D3(BJ), 0.28 eV (33%) in rev-vdW-DF2, 0.48 eV (56%) in RPBE. Of 5 differences over 0.3 eV between those cases, r²SCAN+rVV10 had the right sign in 3, and was off by 0.45 eV (55%) on average. One reference was measured in supercritical CO₂, and one is our slope through two measured rates. No barrier of a metal precursor, or on a nitride, was checked. As a rough test of energies, one molecule's ligand exchanges in r²SCAN+rVV10 released this share of a whole cycle's measured heat, which includes the film's condensation: 72% for Al₂O₃. These checks, and any counts of repeated searches, are from calculations in our DFT code, another code. On our DFT code's structures for 81 cases, VASP's barriers and energies differed from that code's by a mean 0.016 eV in r²SCAN+rVV10 (1.4% of their mean size), by 0.009 eV or less in HSE06-D3(BJ) and RPBE (under 1%), and by 0.031 eV in rev-vdW-DF2 (3%). In the 38 quickest of 64 cases that were repeated whole, r²SCAN+rVV10's values differed by a median 0.013 eV (1%). But three of those searches ended with another path or site, and had values up to fourfold, or 1.5 eV, apart. RPBE has no dispersion term, so can put a state that dispersion binds, as it does a large adsorbed molecule, far too high. The methods' agreement is therefore also counted without it. A value “on a cluster” is a hybrid's on the slab, corrected to the named method on a cluster that is cut from it, and so isn't independent of that hybrid's."}, {"for": ["H₂"], "about": "Plane-wave PAW DFT on slabs in VASP 6.6.1, with no zero-point terms. A learned potential proposed the structures, r²SCAN+rVV10 converged them, and any other method is a single point on those. This sort of step missed our check against measurements. Against 4 measured apparent activation energies, of silanes with silica's OH and of water with Al–CH₃, with zero-point terms added, r²SCAN+rVV10 was off by 0.27 eV on average (31% of their mean size), and too low in 2. On the same structures the error was 0.26 eV (30%) in HSE06-D3(BJ), 0.28 eV (33%) in rev-vdW-DF2, 0.48 eV (56%) in RPBE. Of 5 differences over 0.3 eV between those cases, r²SCAN+rVV10 had the right sign in 3, and was off by 0.45 eV (55%) on average. One reference was measured in supercritical CO₂, and one is our slope through two measured rates. No barrier of a metal precursor, or on a nitride, was checked. As a rough test of energies, one molecule's ligand exchanges in r²SCAN+rVV10 released this share of a whole cycle's measured heat, which includes the film's condensation: 72% for Al₂O₃. These checks, and any counts of repeated searches, are from calculations in our DFT code, another code. On our DFT code's structures for 81 cases, VASP's barriers and energies differed from that code's by a mean 0.016 eV in r²SCAN+rVV10 (1.4% of their mean size), by 0.009 eV or less in HSE06-D3(BJ) and RPBE (under 1%), and by 0.031 eV in rev-vdW-DF2 (3%). In the 38 quickest of 64 cases that were repeated whole, r²SCAN+rVV10's values differed by a median 0.013 eV (1%). But three of those searches ended with another path or site, and had values up to fourfold, or 1.5 eV, apart. RPBE has no dispersion term, so can put a state that dispersion binds, as it does a large adsorbed molecule, far too high. The methods' agreement is therefore also counted without it."}], "members": [{"member": "HCOOH", "note": "Its own record lists a doubt.", "HSE06-D3(BJ)": 1.4, "rev-vdW-DF2": 1.27, "RPBE": 1.26, "ωB97M-V on a cluster": 1.35}, {"member": "H₂", "r²SCAN+rVV10": 1.11, "HSE06-D3(BJ)": 1.08, "rev-vdW-DF2": 1.09, "RPBE": 1.21}, {"member": "H₂O", "note": "Its own record lists a doubt. Its largest rise ends at a product far above its lowest.", "r²SCAN+rVV10": 1.16, "HSE06-D3(BJ)": 1.21, "rev-vdW-DF2": 1.16, "RPBE": 1.48, "ωB97M-V on a cluster": 1.3}, {"member": "N₂H₄", "note": "Its own record lists a doubt. Its largest rise ends at a product far above its lowest.", "r²SCAN+rVV10": 1.63, "HSE06-D3(BJ)": 1.61, "rev-vdW-DF2": 1.52, "RPBE": 1.52, "ωB97M-V on a cluster": 1.68}]}, {"quantity": "the largest rise on the whole way from the reactants to the products, any desorption included, in eV", "methods_and_checks": [{"for": ["HCOOH", "H₂O", "N₂H₄"], "about": "Plane-wave PAW DFT on slabs in VASP 6.6.1, with no zero-point terms. A learned potential proposed the structures, r²SCAN+rVV10 converged them, and any other method is a single point on those. This sort of step missed our check against measurements. Against 4 measured apparent activation energies, of silanes with silica's OH and of water with Al–CH₃, with zero-point terms added, r²SCAN+rVV10 was off by 0.27 eV on average (31% of their mean size), and too low in 2. On the same structures the error was 0.26 eV (30%) in HSE06-D3(BJ), 0.28 eV (33%) in rev-vdW-DF2, 0.48 eV (56%) in RPBE. Of 5 differences over 0.3 eV between those cases, r²SCAN+rVV10 had the right sign in 3, and was off by 0.45 eV (55%) on average. One reference was measured in supercritical CO₂, and one is our slope through two measured rates. No barrier of a metal precursor, or on a nitride, was checked. As a rough test of energies, one molecule's ligand exchanges in r²SCAN+rVV10 released this share of a whole cycle's measured heat, which includes the film's condensation: 72% for Al₂O₃. These checks, and any counts of repeated searches, are from calculations in our DFT code, another code. On our DFT code's structures for 81 cases, VASP's barriers and energies differed from that code's by a mean 0.016 eV in r²SCAN+rVV10 (1.4% of their mean size), by 0.009 eV or less in HSE06-D3(BJ) and RPBE (under 1%), and by 0.031 eV in rev-vdW-DF2 (3%). In the 38 quickest of 64 cases that were repeated whole, r²SCAN+rVV10's values differed by a median 0.013 eV (1%). But three of those searches ended with another path or site, and had values up to fourfold, or 1.5 eV, apart. RPBE has no dispersion term, so can put a state that dispersion binds, as it does a large adsorbed molecule, far too high. The methods' agreement is therefore also counted without it. A value “on a cluster” is a hybrid's on the slab, corrected to the named method on a cluster that is cut from it, and so isn't independent of that hybrid's."}, {"for": ["H₂"], "about": "Plane-wave PAW DFT on slabs in VASP 6.6.1, with no zero-point terms. A learned potential proposed the structures, r²SCAN+rVV10 converged them, and any other method is a single point on those. This sort of step missed our check against measurements. Against 4 measured apparent activation energies, of silanes with silica's OH and of water with Al–CH₃, with zero-point terms added, r²SCAN+rVV10 was off by 0.27 eV on average (31% of their mean size), and too low in 2. On the same structures the error was 0.26 eV (30%) in HSE06-D3(BJ), 0.28 eV (33%) in rev-vdW-DF2, 0.48 eV (56%) in RPBE. Of 5 differences over 0.3 eV between those cases, r²SCAN+rVV10 had the right sign in 3, and was off by 0.45 eV (55%) on average. One reference was measured in supercritical CO₂, and one is our slope through two measured rates. No barrier of a metal precursor, or on a nitride, was checked. As a rough test of energies, one molecule's ligand exchanges in r²SCAN+rVV10 released this share of a whole cycle's measured heat, which includes the film's condensation: 72% for Al₂O₃. These checks, and any counts of repeated searches, are from calculations in our DFT code, another code. On our DFT code's structures for 81 cases, VASP's barriers and energies differed from that code's by a mean 0.016 eV in r²SCAN+rVV10 (1.4% of their mean size), by 0.009 eV or less in HSE06-D3(BJ) and RPBE (under 1%), and by 0.031 eV in rev-vdW-DF2 (3%). In the 38 quickest of 64 cases that were repeated whole, r²SCAN+rVV10's values differed by a median 0.013 eV (1%). But three of those searches ended with another path or site, and had values up to fourfold, or 1.5 eV, apart. RPBE has no dispersion term, so can put a state that dispersion binds, as it does a large adsorbed molecule, far too high. The methods' agreement is therefore also counted without it."}], "members": [{"member": "HCOOH", "note": "Other bonds changed too, so its value isn't this step's."}, {"member": "H₂", "r²SCAN+rVV10": 1.3, "HSE06-D3(BJ)": 1.14, "rev-vdW-DF2": 1.22, "RPBE": 1.28}, {"member": "H₂O", "note": "Its own record lists a doubt. Its largest rise ends at a product far above its lowest.", "r²SCAN+rVV10": 3.34, "HSE06-D3(BJ)": 3.26, "rev-vdW-DF2": 3.19, "RPBE": 2.33, "ωB97M-V on a cluster": 3.3}, {"member": "N₂H₄", "note": "Its own record lists a doubt. Its largest rise ends at a product far above its lowest.", "r²SCAN+rVV10": 2.77, "HSE06-D3(BJ)": 2.78, "rev-vdW-DF2": 2.38, "RPBE": 1.53}], "agreement": {"margin": 0.03, "all methods but RPBE and ωB97M-V on a cluster": {"on_each_member's_sign": {"agree": 3, "disagree": 0}, "on_each_pair's_order": {"agree": 3, "disagree": 0}}, "all methods": {"on_each_member's_sign": {"agree": 3, "disagree": 0}, "on_each_pair's_order": {"agree": 3, "disagree": 0}}, "HSE06-D3(BJ) against r²SCAN+rVV10": {"on_each_member's_sign": {"agree": 3, "disagree": 0}, "on_each_pair's_order": {"agree": 3, "disagree": 0}, "mean_difference": -0.0767, "mean_absolute_difference_as_percent_of_the_mean_size": 3.4, "mean_absolute_difference_in_changes_between_members_as_percent_of_their_mean_size": 8.3}, "rev-vdW-DF2 against r²SCAN+rVV10": {"on_each_member's_sign": {"agree": 3, "disagree": 0}, "on_each_pair's_order": {"agree": 3, "disagree": 0}, "mean_difference": -0.207, "mean_absolute_difference_as_percent_of_the_mean_size": 8.4, "mean_absolute_difference_in_changes_between_members_as_percent_of_their_mean_size": 15.2}, "RPBE against r²SCAN+rVV10": {"on_each_member's_sign": {"agree": 3, "disagree": 0}, "on_each_pair's_order": {"agree": 3, "disagree": 0}, "mean_difference": -0.757, "mean_absolute_difference_as_percent_of_the_mean_size": 30.6, "mean_absolute_difference_in_changes_between_members_as_percent_of_their_mean_size": 59.8}}}, {"quantity": "the saddle's energy from the gas, in eV", "methods_and_checks": [{"for": ["HCOOH", "H₂O", "N₂H₄"], "about": "Plane-wave PAW DFT on slabs in VASP 6.6.1, with no zero-point terms. A learned potential proposed the structures, r²SCAN+rVV10 converged them, and any other method is a single point on those. This sort of step missed our check against measurements. Against 4 measured apparent activation energies, of silanes with silica's OH and of water with Al–CH₃, with zero-point terms added, r²SCAN+rVV10 was off by 0.27 eV on average (31% of their mean size), and too low in 2. On the same structures the error was 0.26 eV (30%) in HSE06-D3(BJ), 0.28 eV (33%) in rev-vdW-DF2, 0.48 eV (56%) in RPBE. Of 5 differences over 0.3 eV between those cases, r²SCAN+rVV10 had the right sign in 3, and was off by 0.45 eV (55%) on average. One reference was measured in supercritical CO₂, and one is our slope through two measured rates. No barrier of a metal precursor, or on a nitride, was checked. As a rough test of energies, one molecule's ligand exchanges in r²SCAN+rVV10 released this share of a whole cycle's measured heat, which includes the film's condensation: 72% for Al₂O₃. These checks, and any counts of repeated searches, are from calculations in our DFT code, another code. On our DFT code's structures for 81 cases, VASP's barriers and energies differed from that code's by a mean 0.016 eV in r²SCAN+rVV10 (1.4% of their mean size), by 0.009 eV or less in HSE06-D3(BJ) and RPBE (under 1%), and by 0.031 eV in rev-vdW-DF2 (3%). In the 38 quickest of 64 cases that were repeated whole, r²SCAN+rVV10's values differed by a median 0.013 eV (1%). But three of those searches ended with another path or site, and had values up to fourfold, or 1.5 eV, apart. RPBE has no dispersion term, so can put a state that dispersion binds, as it does a large adsorbed molecule, far too high. The methods' agreement is therefore also counted without it. A value “on a cluster” is a hybrid's on the slab, corrected to the named method on a cluster that is cut from it, and so isn't independent of that hybrid's."}, {"for": ["H₂"], "about": "Plane-wave PAW DFT on slabs in VASP 6.6.1, with no zero-point terms. A learned potential proposed the structures, r²SCAN+rVV10 converged them, and any other method is a single point on those. This sort of step missed our check against measurements. Against 4 measured apparent activation energies, of silanes with silica's OH and of water with Al–CH₃, with zero-point terms added, r²SCAN+rVV10 was off by 0.27 eV on average (31% of their mean size), and too low in 2. On the same structures the error was 0.26 eV (30%) in HSE06-D3(BJ), 0.28 eV (33%) in rev-vdW-DF2, 0.48 eV (56%) in RPBE. Of 5 differences over 0.3 eV between those cases, r²SCAN+rVV10 had the right sign in 3, and was off by 0.45 eV (55%) on average. One reference was measured in supercritical CO₂, and one is our slope through two measured rates. No barrier of a metal precursor, or on a nitride, was checked. As a rough test of energies, one molecule's ligand exchanges in r²SCAN+rVV10 released this share of a whole cycle's measured heat, which includes the film's condensation: 72% for Al₂O₃. These checks, and any counts of repeated searches, are from calculations in our DFT code, another code. On our DFT code's structures for 81 cases, VASP's barriers and energies differed from that code's by a mean 0.016 eV in r²SCAN+rVV10 (1.4% of their mean size), by 0.009 eV or less in HSE06-D3(BJ) and RPBE (under 1%), and by 0.031 eV in rev-vdW-DF2 (3%). In the 38 quickest of 64 cases that were repeated whole, r²SCAN+rVV10's values differed by a median 0.013 eV (1%). But three of those searches ended with another path or site, and had values up to fourfold, or 1.5 eV, apart. RPBE has no dispersion term, so can put a state that dispersion binds, as it does a large adsorbed molecule, far too high. The methods' agreement is therefore also counted without it."}], "members": [{"member": "HCOOH", "note": "Its own record lists a doubt.", "r²SCAN+rVV10": 0.39, "HSE06-D3(BJ)": 0.52, "rev-vdW-DF2": 0.45, "RPBE": 1.03, "ωB97M-V on a cluster": 0.51}, {"member": "H₂", "r²SCAN+rVV10": 1.02, "HSE06-D3(BJ)": 0.99, "rev-vdW-DF2": 1.01, "RPBE": 1.28}, {"member": "H₂O", "note": "Its own record lists a doubt. Its largest rise ends at a product far above its lowest.", "r²SCAN+rVV10": 0.33, "HSE06-D3(BJ)": 0.44, "rev-vdW-DF2": 0.36, "RPBE": 1.08, "ωB97M-V on a cluster": 0.58}, {"member": "N₂H₄", "note": "Its own record lists a doubt. Its largest rise ends at a product far above its lowest.", "r²SCAN+rVV10": -0.18, "HSE06-D3(BJ)": -0.11, "rev-vdW-DF2": -0.26, "RPBE": 0.38, "ωB97M-V on a cluster": 0.02}], "agreement": {"margin": 0.03, "all methods but RPBE and ωB97M-V on a cluster": {"on_each_member's_sign": {"agree": 4, "disagree": 0}, "on_each_pair's_order": {"agree": 6, "disagree": 0}}, "all methods": {"on_each_member's_sign": {"agree": 3, "disagree": 1}, "on_each_pair's_order": {"agree": 5, "disagree": 1}}, "HSE06-D3(BJ) against r²SCAN+rVV10": {"on_each_member's_sign": {"agree": 4, "disagree": 0}, "on_each_pair's_order": {"agree": 6, "disagree": 0}, "mean_difference": 0.07, "mean_absolute_difference_as_percent_of_the_mean_size": 17.7, "mean_absolute_difference_in_changes_between_members_as_percent_of_their_mean_size": 14.2}, "rev-vdW-DF2 against r²SCAN+rVV10": {"on_each_member's_sign": {"agree": 4, "disagree": 0}, "on_each_pair's_order": {"agree": 6, "disagree": 0}, "mean_difference": 0.0, "mean_absolute_difference_as_percent_of_the_mean_size": 9.4, "mean_absolute_difference_in_changes_between_members_as_percent_of_their_mean_size": 12.6}, "RPBE against r²SCAN+rVV10": {"on_each_member's_sign": {"agree": 3, "disagree": 1}, "on_each_pair's_order": {"agree": 5, "disagree": 1}, "mean_difference": 0.552, "mean_absolute_difference_as_percent_of_the_mean_size": 115.1, "mean_absolute_difference_in_changes_between_members_as_percent_of_their_mean_size": 42.3}, "ωB97M-V on a cluster against r²SCAN+rVV10": {"on_each_member's_sign": {"agree": 2, "disagree": 0, "too_close_to_tell": 1}, "on_each_pair's_order": {"agree": 2, "disagree": 1}, "mean_difference": 0.19, "mean_absolute_difference_as_percent_of_the_mean_size": 63.3, "mean_absolute_difference_in_changes_between_members_as_percent_of_their_mean_size": 22.8}}}, {"quantity": "the adsorption energy, in eV"}, {"quantity": "the reaction energy, in eV", "methods_and_checks": [{"for": ["HCOOH", "H₂O", "N₂H₄"], "about": "Plane-wave PAW DFT on slabs in VASP 6.6.1, with no zero-point terms. A learned potential proposed the structures, r²SCAN+rVV10 converged them, and any other method is a single point on those. This sort of step missed our check against measurements. Against 4 measured apparent activation energies, of silanes with silica's OH and of water with Al–CH₃, with zero-point terms added, r²SCAN+rVV10 was off by 0.27 eV on average (31% of their mean size), and too low in 2. On the same structures the error was 0.26 eV (30%) in HSE06-D3(BJ), 0.28 eV (33%) in rev-vdW-DF2, 0.48 eV (56%) in RPBE. Of 5 differences over 0.3 eV between those cases, r²SCAN+rVV10 had the right sign in 3, and was off by 0.45 eV (55%) on average. One reference was measured in supercritical CO₂, and one is our slope through two measured rates. No barrier of a metal precursor, or on a nitride, was checked. As a rough test of energies, one molecule's ligand exchanges in r²SCAN+rVV10 released this share of a whole cycle's measured heat, which includes the film's condensation: 72% for Al₂O₃. These checks, and any counts of repeated searches, are from calculations in our DFT code, another code. On our DFT code's structures for 81 cases, VASP's barriers and energies differed from that code's by a mean 0.016 eV in r²SCAN+rVV10 (1.4% of their mean size), by 0.009 eV or less in HSE06-D3(BJ) and RPBE (under 1%), and by 0.031 eV in rev-vdW-DF2 (3%). In the 38 quickest of 64 cases that were repeated whole, r²SCAN+rVV10's values differed by a median 0.013 eV (1%). But three of those searches ended with another path or site, and had values up to fourfold, or 1.5 eV, apart. RPBE has no dispersion term, so can put a state that dispersion binds, as it does a large adsorbed molecule, far too high. The methods' agreement is therefore also counted without it. A value “on a cluster” is a hybrid's on the slab, corrected to the named method on a cluster that is cut from it, and so isn't independent of that hybrid's."}, {"for": ["H₂"], "about": "Plane-wave PAW DFT on slabs in VASP 6.6.1, with no zero-point terms. A learned potential proposed the structures, r²SCAN+rVV10 converged them, and any other method is a single point on those. This sort of step missed our check against measurements. Against 4 measured apparent activation energies, of silanes with silica's OH and of water with Al–CH₃, with zero-point terms added, r²SCAN+rVV10 was off by 0.27 eV on average (31% of their mean size), and too low in 2. On the same structures the error was 0.26 eV (30%) in HSE06-D3(BJ), 0.28 eV (33%) in rev-vdW-DF2, 0.48 eV (56%) in RPBE. Of 5 differences over 0.3 eV between those cases, r²SCAN+rVV10 had the right sign in 3, and was off by 0.45 eV (55%) on average. One reference was measured in supercritical CO₂, and one is our slope through two measured rates. No barrier of a metal precursor, or on a nitride, was checked. As a rough test of energies, one molecule's ligand exchanges in r²SCAN+rVV10 released this share of a whole cycle's measured heat, which includes the film's condensation: 72% for Al₂O₃. These checks, and any counts of repeated searches, are from calculations in our DFT code, another code. On our DFT code's structures for 81 cases, VASP's barriers and energies differed from that code's by a mean 0.016 eV in r²SCAN+rVV10 (1.4% of their mean size), by 0.009 eV or less in HSE06-D3(BJ) and RPBE (under 1%), and by 0.031 eV in rev-vdW-DF2 (3%). In the 38 quickest of 64 cases that were repeated whole, r²SCAN+rVV10's values differed by a median 0.013 eV (1%). But three of those searches ended with another path or site, and had values up to fourfold, or 1.5 eV, apart. RPBE has no dispersion term, so can put a state that dispersion binds, as it does a large adsorbed molecule, far too high. The methods' agreement is therefore also counted without it."}], "members": [{"member": "HCOOH", "note": "Its own record lists a doubt.", "r²SCAN+rVV10": 0.91, "HSE06-D3(BJ)": 0.93, "rev-vdW-DF2": 0.88, "RPBE": 0.58}, {"member": "H₂", "r²SCAN+rVV10": 1.21, "HSE06-D3(BJ)": 1.05, "rev-vdW-DF2": 1.14, "RPBE": 0.52}, {"member": "H₂O", "note": "Its own record lists a doubt. Its largest rise ends at a product far above its lowest.", "r²SCAN+rVV10": 1.55, "HSE06-D3(BJ)": 1.58, "rev-vdW-DF2": 1.5, "RPBE": 1.08}, {"member": "N₂H₄", "note": "Its own record lists a doubt. Its largest rise ends at a product far above its lowest.", "r²SCAN+rVV10": 0.29, "HSE06-D3(BJ)": 0.23, "rev-vdW-DF2": 0.15, "RPBE": -0.13}], "agreement": {"margin": 0.03, "all methods but RPBE": {"on_each_member's_sign": {"agree": 4, "disagree": 0}, "on_each_pair's_order": {"agree": 6, "disagree": 0}}, "all methods": {"on_each_member's_sign": {"agree": 3, "disagree": 1}, "on_each_pair's_order": {"agree": 5, "disagree": 1}}, "HSE06-D3(BJ) against r²SCAN+rVV10": {"on_each_member's_sign": {"agree": 4, "disagree": 0}, "on_each_pair's_order": {"agree": 6, "disagree": 0}, "mean_difference": -0.0425, "mean_absolute_difference_as_percent_of_the_mean_size": 6.8, "mean_absolute_difference_in_changes_between_members_as_percent_of_their_mean_size": 15.9}, "rev-vdW-DF2 against r²SCAN+rVV10": {"on_each_member's_sign": {"agree": 4, "disagree": 0}, "on_each_pair's_order": {"agree": 6, "disagree": 0}, "mean_difference": -0.0725, "mean_absolute_difference_as_percent_of_the_mean_size": 7.3, "mean_absolute_difference_in_changes_between_members_as_percent_of_their_mean_size": 8.6}, "RPBE against r²SCAN+rVV10": {"on_each_member's_sign": {"agree": 3, "disagree": 1}, "on_each_pair's_order": {"agree": 5, "disagree": 1}, "mean_difference": -0.477, "mean_absolute_difference_as_percent_of_the_mean_size": 48.2, "mean_absolute_difference_in_changes_between_members_as_percent_of_their_mean_size": 27.7}}}]}